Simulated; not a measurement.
{"formula": "Cu2SnTe3", "space_group": "Cc", "property": "Mössbauer parameters", "of": {"nucleus": "119Sn"}, "method": {"name": "r²SCAN+rVV10", "program": "dft", "known_error": "In our tests its isomer shifts missed 27 measured ones by 0.12 mm/s on average, and its splittings were typically a quarter off, and too large for tin(II)."}, "notes": ["The parameters are for atoms at rest. Velocities are for the γ ray of 23.87 keV. The splitting has the sign of eQVzz, for the excited level's tabulated quadrupole moment Q of −132 mb (Stone, IAEA, INDC(NDS)-0833, 2021).", "The isomer shift is against CaSnO₃ or SnO₂, from the density at the nucleus by a straight line that is fitted to the measured shifts of 27 sites. How well it ranks similar crystals hasn't been tested.", "Spin–orbit coupling is left out, which can move the gradients at and beside Sn and Te. In our tests it moved some heavy elements' by next to nothing, and Bi's in Bi₂Se₃ by over half.", "The remaining notes are on the crystal's structure and ground state.", "r²SCAN+rVV10 puts Cu's and Ag's filled d levels too high, so such a compound's gap is typically 0.6 to 1.1 eV too narrow, and can close."], "structure": {"cell": {"a": 7.46, "b": 12.897, "c": 7.471, "beta": 109.52}, "sites": [["Cu", "4a", 0, 0.0826, 0], ["Cu", "4a", 0.0153, 0.2475, 0.5025], ["Sn", "4a", 0.0205, 0.4102, 0.0179], ["Te", "4a", 0.3659, 0.0961, 0.1131], ["Te", "4a", 0.3764, 0.2636, 0.6412], ["Te", "4a", 0.415, 0.4162, 0.1385]], "relaxed_in": "r²SCAN+rVV10", "starting_structure": "a calculated one from the Materials Project"}, "values": {"sites": {"Sn": {"isomer_shift_mm_per_s": 2.2, "quadrupole_splitting_mm_per_s": 0.72, "Vzz_1e21_V_per_m2": -7.95, "asymmetry": 0.76, "Vzz_axis": "at 31° to its shortest bond (to Te)"}}}, "ground_state": {"method": "r²SCAN+rVV10", "program": "dft", "energy_above_hull_meV_per_atom": 19, "magnetic_order": "none"}, "notes_on_the_results": {"notes": ["By Löwdin's projections, Sn's valence shell holds 1.48 s and 2.23 p electrons, of which the p orbital along the axis of Vzz holds 0.78 electrons, and the two across it 0.73 each on average. These counts move charge from anions to cations, so they compare only between sites with like neighbours, and to about 0.03 electron. In our tests an imbalance of under 0.2 electron followed the gradient poorly. In a few test crystals an s electron was worth about +3.6 mm/s of shift, and a p electron −0.4."]}, "run_times": {"this_property": ["r²SCAN+rVV10 single point with electric field gradients, 2 runs (12 atoms): 39 s (256 k-points) and 68 s (576 k-points) on 16 vCPUs (AMD EPYC).", "r²SCAN+rVV10 single point (12 atoms, 256 k-points): 54 s on 16 vCPUs (AMD EPYC).", "Together these used 43 vCPU-minutes."]}}